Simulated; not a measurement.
{"formula": "Li8Ta2O9", "space_group": "P-1", "property": "point defect", "of": {"defect": "F on O's site", "site": ["O", "2i", 0.0223, 0.355, 0.857]}, "method": {"name": "HSE06 supercell at one k-point, with the atoms held where r²SCAN left them after a search in PBEsol, and corrected for its size", "program": "VASP 6.6.1, with our DFT code for the band gap and the permittivities, and pydefect 0.10.1 for the correction", "known_error": "Twenty donors' levels were 0.13 eV from measured ones on average, but the eight deeper than 0.1 eV were 0.3 off and the worst 1.2."}, "notes": ["Only the nearest neighbours are listed, so longer bonds may be left out.", "In such a compound of Ta, HSE06's gap may be too wide as well as too narrow, and the levels' depths err with it.", "The remaining notes are on the crystal's structure and ground state.", "In a wide-gap oxide of Ti, V, Nb, Ta, Mo or W, the gap in r²SCAN is typically 0 to 15% below the measured edge of absorption, by our tests."], "caution": "Some of these results are doubtful; see the notes after them.", "structure": {"cell": {"a": 5.846, "b": 8.753, "c": 15.172, "alpha": 87.21, "beta": 79.21, "gamma": 70.63}, "sites": [["Li", "2i", 0.0259, 0.1259, 0.0415], ["Li", "2i", 0.0695, 0.6217, 0.4637], ["Li", "2i", 0.0909, 0.878, 0.7354], ["Li", "2i", 0.0976, 0.4095, 0.1404], ["Li", "2i", 0.1726, 0.6242, 0.237], ["Li", "2i", 0.1753, 0.8704, 0.5369], ["Li", "2i", 0.2061, 0.3729, 0.9603], ["Li", "2i", 0.242, 0.9095, 0.3479], ["Li", "2i", 0.287, 0.6269, 0.0493], ["Li", "2i", 0.2897, 0.3757, 0.764], ["Li", "2i", 0.3292, 0.1295, 0.4459], ["Li", "2i", 0.3716, 0.8388, 0.1587], ["Li", "2i", 0.4188, 0.379, 0.5219], ["Li", "2i", 0.4405, 0.877, 0.9794], ["Li", "2i", 0.4481, 0.1237, 0.2623], ["Li", "2i", 0.4727, 0.6602, 0.6468], ["Ta", "2i", 0.0077, 0.375, 0.3487], ["Ta", "2i", 0.1403, 0.1231, 0.8558], ["Ta", "2i", 0.2427, 0.129, 0.6391], ["Ta", "2i", 0.391, 0.6254, 0.8543], ["O", "2i", 0.0223, 0.355, 0.857], ["O", "2i", 0.0361, 0.1384, 0.5549], ["O", "2i", 0.0408, 0.874, 0.2524], ["O", "2i", 0.1021, 0.3766, 0.6591], ["O", "2i", 0.1005, 0.6351, 0.9401], ["O", "2i", 0.1304, 0.1434, 0.3433], ["O", "2i", 0.1459, 0.8889, 0.0632], ["O", "2i", 0.194, 0.6238, 0.7496], ["O", "2i", 0.205, 0.3852, 0.4359], ["O", "2i", 0.2641, 0.8733, 0.8414], ["O", "2i", 0.277, 0.6128, 0.5605], ["O", "2i", 0.3088, 0.3724, 0.247], ["O", "2i", 0.3413, 0.1117, 0.9426], ["O", "2i", 0.3591, 0.8968, 0.6425], ["O", "2i", 0.4217, 0.1255, 0.7501], ["O", "2i", 0.4231, 0.3627, 0.0569], ["O", "2i", 0.4753, 0.8556, 0.441], ["O", "2i", 0.4886, 0.6056, 0.1559]], "relaxed_in": "r²SCAN", "starting_structure": "a guess, made by putting other elements into another crystal's structure, and relaxing or resizing it with learned potentials"}, "values": {"host_band_gap_eV": 5.57, "stable_charges": [1, 0], "further_charges_may_be_stable": true, "transition_levels": [{"charges": "+1/0", "above_valence_band_eV": null, "below_conduction_band_eV": null}]}, "ground_state": {"method": "r²SCAN", "program": "our DFT code", "energy_above_hull_meV_per_atom": 0, "magnetic_order": "none"}, "notes_on_the_results": {"notes": ["Charges from +1 to −1 were calculated, in a supercell of 152 atoms whose images lie 8.8 Å apart. There, at one mean-value k-point, away from Γ, VASP relaxed twelve defect structures with PBEsol, and then, with r²SCAN, the best at each charge that the defect held. A relaxation stops, often at its first step in the second functional, once it is predicted to gain under 4 meV more in the first or 8 meV in the second, and that gain is counted. One that runs out of steps may have up to 50 meV left. The size correction (after Kumagai and Oba) uses a static permittivity of 15.5 to 18.0 by axis. Of three sites it is on the one that is lowest at a charge of +1, by 0.03 and 0.39 eV in PBEsol. Its other charges were started only there, and on another site its levels may differ. Of the 18 sites that O has, only three were calculated.", "VASP then ran HSE06 on two of the defect's structures and on the perfect cell, with the atoms held. Those are the states that were stable in r²SCAN or might become so, and the hybrid hasn't tested any other charge. The valence-band top is the perfect cell's highest level, moved by r²SCAN's step from its k-point to the true top, and the gap of 5.6 eV is HSE06's by our DFT code. These values leave out spin–orbit coupling, which narrows the ground state's gap by 0.03 eV.", "As the Fermi level rises through the gap, the defect's charge goes from +1 to 0. (+1/0) isn't settled: at a charge of 0, the study in r²SCAN, with self-interaction taken out, traps its electron, and the hybrid binds it less than that study does, and by under 0.6 eV if at all, on a structure from that study. It isn't known whether the defect can turn negative.", "Counting from the valence-band top, the study from r²SCAN's energies, in the same gap, has (+1/0) at 4.57 eV. That study's energy at a charge of 0 isn't plain r²SCAN's, whose self-interaction tends to spread a carrier. The trapped electron's energy is taken from its orbital, as calculated in the same structure without that carrier.", "At a charge of +1, it has 5 Li at 2.00 to 2.21 Å and 1 Ta at 2.17 Å, where O had 1 Ta at 1.92 Å and 5 Li at 1.94 to 2.10 Å.", "With self-interaction taken out, the study in r²SCAN traps an electron 0.99 eV from the conduction-band bottom, at a charge of 0. Methods can differ by half an eV or more on such a carrier, even on one structure.", "At a charge of −1 the extra electrons spread widely from each of the search's usual starting structures that settled in PBEsol, whose conduction band lies too low. So four distorted starting structures were relaxed again at a k-point where that band lies 0.15 eV higher. None gave a settled structure with those electrons localised in the gap. A DX centre isn't ruled out.", "These further numbers aren't settled. A state at a charge of 0 isn't counted, since a carrier is bound less than in r²SCAN with its self-interaction taken out. If it is counted, then by HSE06's own states, at +1 and 0, (+1/0) lies 0.33 eV below the conduction-band bottom.", "No starting structure put a second electron into the first one's distortion, so a state with two may lie lower than any here, which would deepen its level or add one."]}, "run_times": {"this_property": ["Our DFT code, r²SCAN single point (76 atoms, 16 k-points): 16 s on 16 vCPUs (AMD EPYC).", "Our DFT code, HSE06 single point with band energies (76 atoms, 12 k-points, bands at 6 k-points): 6.6 min on 32 vCPUs (AMD EPYC).", "Our DFT code, r²SCAN single point with band energies (76 atoms, 30 k-points, bands at 4 k-points): 20 s on 16 vCPUs (AMD EPYC).", "Our DFT code, r²SCAN DFPT Γ-point phonons, permittivity and Born charges with their ground state (76 atoms, 16 k-points, further k-points of its own for the field's response): 7.3 min on 16 vCPUs (AMD EPYC).", "pydefect, finite-size charge corrections, 16 runs: 2 to 9 s each on 4 vCPUs (AMD EPYC), summing to 56 s.", "Its runs, timed or not, include those on the perfect crystal, and the semilocal search for the defect's structures."]}}